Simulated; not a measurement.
{"formula": "Mg2FeMoO6", "space_group": "P1", "property": "altermagnetism and spin splitting", "method": {"name": "r²SCAN+U (U = 2.5 eV on Fe and 2.7 eV on Mo)", "program": "dft", "known_error": "Its classing of a given order agreed with a second analysis for all 137 antiferromagnets in our tests, so it is as sure as the calculated order and structure."}, "notes": ["These values belong to the calculated collinear order, which may well not be the real one, and another order would have others.", "In the calculated order, spins are opposed in all of the Fe–Fe pairs at 5.15 Å and in none at 5.17 Å. The real crystal's pattern can be another.", "The remaining notes are on the crystal's structure and ground state.", "In our tests on oxides, the gap in r²SCAN with a U missed measured ones by 0.5 eV on average, and was about as often too wide as too narrow.", "r²SCAN+U can choose the wrong magnetic order, or give one to a crystal that really has none."], "values": {"is_altermagnet": false, "largest_spin_moment_within_a_sphere_μB": 3.34}, "structure": {"cell": {"a": 5.14, "b": 5.152, "c": 5.476, "alpha": 117.19, "beta": 90.99, "gamma": 119.63}, "sites": [["Mg", "1a", 0, 0, 0], ["Mg", "1a", 0.4955, 0.993, 0.4919], ["Fe", "1a", 0.7792, 0.5619, 0.3486], ["Mo", "1a", 0.294, 0.5882, 0.8791], ["O", "1a", 0.1017, 0.7772, 0.1697], ["O", "1a", 0.1915, 0.7581, 0.6842], ["O", "1a", 0.3918, 0.4867, 0.1756], ["O", "1a", 0.5571, 0.4829, 0.6935], ["O", "1a", 0.6753, 0.0599, 0.1626], ["O", "1a", 0.9267, 0.1368, 0.6966]], "relaxed_in": "r²SCAN+U (U = 2.5 eV on Fe and 2.7 eV on Mo)", "starting_structure": "a calculated one from the Alexandria database"}, "ground_state": {"method": "r²SCAN+U", "program": "dft", "energy_above_hull_meV_per_atom": 77, "magnetic_order": "antiferromagnetic"}, "notes_on_the_results": {"notes": ["It isn't an altermagnet, since a translation takes one spin's atoms to the other's, which makes the two spins' bands the same at every k-point. None of the orders that were searched is one."]}}